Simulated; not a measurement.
{"formula": "CuGa5Te8", "space_group": "P-42m", "property": "spin–orbit splittings at the band edges", "method": {"name": "r²SCAN with spin–orbit coupling", "program": "dft", "known_error": "In our tests on 11 semiconductors with no atom heavier than tellurium, r²SCAN's split-off energies were typically 5% under the measured ones (in Carrier and Wei, arXiv:cond-mat/0403409), while its gaps are usually too narrow, and its spin splittings have had only one test against measurement (Sakano et al., arXiv:1205.3005)."}, "notes": ["The bands, and so the gap, were made self-consistent with spin–orbit coupling, with no atom moved.", "Coordinates of k are in the reciprocal axes of the conventional cell.", "The remaining notes are on the crystal's structure and ground state.", "r²SCAN+rVV10 puts Cu's and Ag's filled d levels too high, so such a compound's gap is typically 0.6 to 1.1 eV too narrow, and can close.", "With spin–orbit coupling a gap in r²SCAN+rVV10 is usually too narrow, so it needn't be nearer the real one than the gap without."], "caution": "Some of these results are doubtful; see the notes after them.", "values": {"r²SCAN_gap_without_the_coupling_eV": 0.57, "r²SCAN_gap_with_the_coupling_eV": 0.39, "valence_top_at": "Γ", "conduction_bottom_at": "near k = (0.02, 0, 0)", "valence_split_off_energy_eV": 0.53, "valence_spin_splitting_meV": 0, "valence_spin_splitting_coefficient_α_eV_Å": 0.24, "conduction_spin_splitting_meV": 12, "conduction_spin_splitting_coefficient_α_eV_Å": 0.27}, "structure": {"cell": {"a": 5.9, "c": 11.951}, "sites": [["Cu", "1a", 0, 0, 0], ["Ga", "1b", 0.5, 0.5, 0.5], ["Ga", "4m", 0, 0.5, 0.2437], ["Te", "4n", 0.2311, 0.2311, 0.3838], ["Te", "4n", 0.261, 0.261, 0.8867]], "relaxed_in": "r²SCAN+rVV10", "starting_structure": "a calculated one from the Materials Project"}, "ground_state": {"method": "r²SCAN+rVV10", "program": "dft", "energy_above_hull_meV_per_atom": 7, "magnetic_order": "none"}, "notes_on_the_results": {"notes": ["r²SCAN's gap with the coupling, 0.39 eV, is well under HSE06's with spin–orbit coupling, 0.76, which can make the spin splittings many times too large.", "Without the coupling, the valence edge at Γ has three levels within 287 meV. With it, the second pair of levels there lies 147 meV lower than the first, and the third 661 meV lower. That fits one threefold level which the crystal field has split, with a split-off energy of 529 meV, though the levels' orbitals weren't examined.", "Without the coupling, the conduction edge isn't a threefold level that lies clear of the other bands, so it gets no split-off energy.", "Spins at the valence edge: the band's two branches lie within 1 meV of each other. Near Γ they part by 2αk, with a linear coefficient α of 0.24 eV Å across [0 0 1] and next to nothing along it. The two branches carry next to no spin.", "Spins at the conduction edge: the band's two branches lie 12 meV apart. The edge lies 0.022 Å⁻¹ from Γ, where time reversal makes them meet, and 1.1 meV lower than the band there. Near Γ they part by 2αk, with a linear coefficient α of 0.27 eV Å across [0 0 1] and next to nothing along it. The spins turn the opposite way to k as k goes round the point, in Dresselhaus's pattern. Their component along any one axis makes up at most 50% of their squared length, with each direction of k weighted by its splitting squared. Rashba's pattern makes up 0% of the spins' squared length, with the same weights.", "The remaining notes are on the crystal's structure and ground state.", "The crystal lies 7 meV per atom above another structure of this formula, one built by analogy with a form of CuIn₅Te₈, in space group C2."]}, "run_times": {"this_property": ["r²SCAN single point, 2 runs (14 atoms): 12 s (32 k-points) and 20 s (100 k-points) on 4 vCPUs (AMD EPYC).", "r²SCAN single point with band energies (14 atoms, 64 k-points, bands at 58 k-points): 20 s on 16 vCPUs (AMD EPYC).", "r²SCAN single point with band energies (14 atoms, 64 k-points, bands at 24 k-points): 32 s on 4 vCPUs (AMD EPYC).", "r²SCAN+SOC single point with band energies (14 atoms, 75 k-points, with a search for the band edges over many further k-points): 58 s on 16 vCPUs (AMD EPYC).", "Together these used 25 vCPU-minutes."]}}